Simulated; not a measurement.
{"formula": "Ca3LaGa2", "space_group": "Pmc2_1", "property": "electric field gradients and quadrupole couplings", "method": {"name": "r²SCAN", "program": "dft", "known_error": "In our tests on 74 crystals, 83 quadrupole couplings of various elements lay typically 10% from the measured ones, and within 25% four times in five, though small ones can be far off."}, "notes": ["The gradients are for atoms at rest. Vzz is the tensor's principal value of largest size. A coupling is the size of eQVzz/h, for the isotope's tabulated quadrupole moment Q (Stone, IAEA, INDC(NDS)-0833, 2021). A site's number counts its element's sites in the structure's order."], "caution": "Some of these results are doubtful; see the notes after them.", "values": {"sites": {"Ca1": {"Vzz_1e21_V_per_m2": 0.44, "asymmetry": 0.53, "isotope": "43Ca", "quadrupole_coupling_size_MHz": 0.43, "highest_NQR_line_MHz": 0.089}, "Ca2": {"Vzz_1e21_V_per_m2": 1.54, "asymmetry": 0.14, "isotope": "43Ca", "quadrupole_coupling_size_MHz": 1.52, "highest_NQR_line_MHz": 0.324}, "Ca3": {"Vzz_1e21_V_per_m2": 1.49, "asymmetry": 0.79, "isotope": "43Ca", "quadrupole_coupling_size_MHz": 1.47, "highest_NQR_line_MHz": 0.295}, "La": {"Vzz_1e21_V_per_m2": 7.43, "asymmetry": 0.17, "isotope": "139La", "quadrupole_coupling_size_MHz": 37.0, "highest_NQR_line_MHz": 7.91}, "Ga1": {"Vzz_1e21_V_per_m2": 3.41, "asymmetry": 0.55, "Vzz_axis": "at 82° to its shortest bond (to Ca)", "isotope": "69Ga", "quadrupole_coupling_size_MHz": 14.1, "highest_NQR_line_MHz": 7.41}, "Ga2": {"Vzz_1e21_V_per_m2": 4.5, "asymmetry": 0.83, "Vzz_axis": "towards a neighbouring Ca", "isotope": "69Ga", "quadrupole_coupling_size_MHz": 18.6, "highest_NQR_line_MHz": 10.3}}}, "structure": {"cell": {"a": 5.057, "b": 9.498, "c": 7.406}, "sites": [["Ca", "2a", 0, 0.0721, 0], ["Ca", "2a", 0, 0.3127, 0.3666], ["Ca", "2b", 0.5, 0.1706, 0.6821], ["La", "2b", 0.5, 0.4383, 0.0475], ["Ga", "2a", 0, 0.3654, 0.7872], ["Ga", "2b", 0.5, 0.1471, 0.2575]], "relaxed_in": "r²SCAN", "starting_structure": "a calculated one from the Alexandria database"}, "ground_state": {"method": "r²SCAN", "program": "dft", "energy_above_hull_meV_per_atom": 43, "magnetic_order": "none"}, "notes_on_the_results": {"notes": ["By Löwdin's projections, Ga1's p orbital along the axis of Vzz holds 0.86 electrons, and the two across it 0.95 each on average; Ga2's p orbital along the axis of Vzz holds 0.89 electrons, and the two across it 0.98 each on average. These counts move charge from anions to cations, so they compare only between sites with like neighbours, and to about 0.03 electron. In our tests an imbalance of under 0.2 electron followed the gradient poorly.", "At Ca1, Ca2, Ca3 and La, a coarser mesh of k-points may change the gradient by up to a quarter, or by 0.04 × 10²¹ V/m² where it is small.", "Where the asymmetry is near 1, Vzz's sign and axis say little."]}, "run_times": {"this_property": ["r²SCAN single point with electric field gradients, 2 runs (12 atoms): 16 s (240 k-points) and 25 s (540 k-points) on 16 vCPUs (AMD EPYC).", "r²SCAN single point (12 atoms, 240 k-points): 27 s on 16 vCPUs (AMD EPYC).", "Together these used 18 vCPU-minutes."]}}